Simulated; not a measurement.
{"formula": "Ca4UN4", "space_group": "C2/m", "property": "a calculation that gave no result", "of": {"calculation": "the spins' linear response", "settings": {"transition": "Néel", "functional": "r2SCAN"}}, "method": {"name": "the spins' linear response, for the crystal as relaxed in r²SCAN", "program": "dft"}, "notes": ["The remaining notes are on the crystal's structure and ground state.", "A partly filled 5f shell has several states in r²SCAN, and a calculation can end in one that is up to 0.1 eV per atom above the lowest, with another gap and another ranking of the magnetic orders. In our tests against measurement, r²SCAN bound U₂N₃ too strongly, by 0.12 to 0.15 eV per atom, though it had UN's formation energy right.", "The ground state's moments on uranium are the spins alone, without the orbital moments that spin–orbit coupling brings. The real moments on uranium, and their order, may be quite different, or they may vanish.", "r²SCAN puts the filled 5f levels of uranium too high and the empty ones too low, so the real gap may be much wider than r²SCAN's.", "r²SCAN can choose the wrong magnetic order, or give one to a crystal that really has none."], "caution": "The crystal's structure or ground state is in some doubt; see the notes after the results.", "structure": {"cell": {"a": 11.684, "b": 3.551, "c": 8.6, "beta": 120.56}, "sites": [["Ca", "4i", 0.2043, 0, 0.81], ["Ca", "4i", 0.3856, 0, 0.6093], ["U", "2a", 0, 0, 0], ["N", "4i", 0.1884, 0, 0.2761], ["N", "4i", 0.4169, 0, 0.0892]], "relaxed_in": "r²SCAN", "starting_structure": "a calculated one from the Alexandria database"}, "ground_state": {"method": "r²SCAN", "program": "dft", "energy_above_hull_meV_per_atom": 26, "magnetic_order": "antiferromagnetic"}, "notes_on_the_results": {"notes": ["The calculation in r²SCAN gave no ordering temperature. The response couldn't be completed, as happens where a moment dies on the finer mesh or the state is unstable, so there are no values.", "The remaining notes are on the crystal's structure and ground state.", "The ground state's band edges weren't searched for again with spin–orbit coupling, so its gap with that may be too wide."]}, "run_times": {"this_calculation": ["r²SCAN single point (36 atoms, 30 k-points, spin-polarised, light settings): 74 s on 16 vCPUs (Intel Xeon).", "r²SCAN single point with exchange couplings, stopped by an error (36 atoms, 54 k-points, spin-polarised): 11 min on 32 vCPUs (Intel Xeon).", "Together these used 6.4 vCPU-hours."]}}